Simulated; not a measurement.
{"formula": "WFe3", "space_group": "Fm-3m", "property": "magnetic moments under pressure", "method": {"name": "r²SCAN, from cells of slightly less and more volume with the shape and atoms relaxed, at 0 K", "program": "dft", "known_error": "In our tests of r²SCAN on three strongly magnetic metals, the net moment's fall with pressure was within 12% of the measured one in two of them, but three times too small in YFe₂, and in 29 crystals whose d ln m/d ln V was 1 or more, another meta-GGA found no magnetic order in half, and typically differed by a factor of two in the rest."}, "notes": ["The values leave out spin–orbit coupling.", "The remaining notes are on the crystal's structure and ground state.", "r²SCAN puts the magnetic metals Cr, Fe and Co too low in energy beside many of their compounds, so one that has been made can seem unstable, most of all where that element is among its competing phases.", "r²SCAN can give a metal moments that are too large, or that the real one lacks, and can choose the wrong order."], "values": {"log_moment_slope_with_log_volume": 1.15, "hydrostatic_bulk_modulus_GPa": 218}, "structure": {"cell": {"a": 5.855}, "sites": [["W", "4a", 0, 0, 0], ["Fe", "4b", 0.5, 0.5, 0.5], ["Fe", "8c", 0.25, 0.25, 0.25]], "relaxed_in": "r²SCAN", "starting_structure": "a calculated one from the Open Quantum Materials Database"}, "ground_state": {"method": "r²SCAN", "program": "dft", "energy_above_hull_meV_per_atom": 118, "magnetic_order": "ferromagnetic"}, "notes_on_the_results": {"notes": ["With 2% less and more volume (steps of 0.02 in ln V), and the shape and atoms relaxed, in the same magnetic order, the pressure changes by +4.54 and −4.17 GPa, which is a bulk modulus of 218 GPa.", "The integral of the spin density's size, which is 2.10 μB per atom, changes by −2.35% when squeezed and by +2.25% when stretched, so d ln m/d ln V is 1.15. The net moment changes by −0.083 and +0.067 μB per formula unit."]}, "run_times": {"this_property": ["r²SCAN relaxation in a fixed cell, 3 runs (4 atoms, 16×16×16 k-mesh, spin-polarised, 1 step): 5 to 6 s each on 16 vCPUs, summing to 17 s."]}}